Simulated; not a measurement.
{"formula": "Sc7Si2Te2", "space_group": "Imm2", "property": "relaxed structure and formation energy", "method": {"name": "r²SCAN", "program": "dft", "known_error": "On alloys and other crystals with few anions or none in our tests, it missed measured formation enthalpies by 0.05 eV per atom and volumes by 1.5% on average. Its competing phases and elements may have used any of our builds. Put on one zero, their energies agreed within 0.13 meV per atom in nine of ten, but about one magnetic run in fifty ended in another state."}, "notes": ["A learned potential took the relaxation's first steps, and DFT finished it. No distortion of lower symmetry was looked for, except any that an order of spins or orbitals brings, so the crystal may be unstable against one.", "The values with spin–orbit coupling rest on a further run, with no atom moved and the spins started along c. All the others leave it out.", "The hull is built from a list of measured and predicted phases of these elements, in the same method. Most of those were relaxed by a learned potential and then loosely by DFT, which in a few left the potential's cell as it was.", "In our tests the cohesive energies of 22 transition metals missed by 0.4 eV per atom on average, and a compound carries its elements' errors in proportion.", "The states at the Fermi level are averaged over about 0.1 eV.", "A label such as Sc1 counts that element's sites, in the structure's order.", "The formation energy is relative to hcp Sc (ferromagnetic in r²SCAN, unlike the real metal; the moments lower that metal by about 40 meV per Sc atom), diamond Si and trigonal Te.", "Our list of phases has no other structure of this formula, so none was compared.", "r²SCAN can give a metal moments that are too large, or that the real one lacks, and can choose the wrong order."], "caution": "Some of these results are doubtful; see the notes after them.", "structure": {"cell": {"a": 4.006, "b": 13.854, "c": 8.791}, "sites": [["Sc", "2a", 0, 0, 0], ["Sc", "4d", 0, 0.1312, 0.4034], ["Sc", "4d", 0, 0.3162, 0.6147], ["Sc", "4d", 0, 0.3475, 0.2439], ["Si", "4d", 0, 0.2341, 0.9238], ["Te", "2a", 0, 0, 0.661], ["Te", "2b", 0, 0.5, 0.7607]], "relaxed_in": "r²SCAN", "before_relaxation": {"source": "a calculated one from the Alexandria database", "space_group": "Imm2", "cell": {"a": 4.001, "b": 13.836, "c": 8.793}, "sites": [["Sc", "2a", 0, 0, 0], ["Sc", "4d", 0, 0.1324, 0.4029], ["Sc", "4d", 0, 0.3152, 0.6165], ["Sc", "4d", 0, 0.3486, 0.2441], ["Si", "4d", 0, 0.2321, 0.924], ["Te", "2a", 0, 0, 0.6599], ["Te", "2b", 0, 0.5, 0.761]]}}, "values": {"formation_energy_eV_per_atom": -0.867, "energy_above_hull_meV_per_atom": 35, "cohesive_energy_eV_per_atom": 4.69, "band_gap_eV": 0.0, "states_at_fermi_level_per_eV_per_atom": 0.59, "unenhanced_sommerfeld_coefficient_mJ_per_K2_per_mol_of_atoms": 1.4, "density_g_per_cm3": 4.26, "volume_Å3_per_atom": 22.18, "magnetic_order": "antiferromagnetic", "kind_of_order_is_decided_in_this_method": false, "net_moment_μB_per_formula_unit": 0.0, "formation_energy_with_spin_orbit_eV_per_atom": -0.863, "band_gap_with_spin_orbit_eV": 0.0, "states_at_fermi_level_with_spin_orbit_per_eV_per_atom": 0.59, "dimensions_of_bonding": 3, "is_polar": true, "nearest_neighbours_Å": {"Sc–Si": 2.7, "Sc–Te": 2.85}, "neighbours": {"Sc1": "3 Te (1 at 2.98 and 2 at 3.04 Å), 2 Si at 3.31 Å and 8 Sc (4 at 3.39 and 4 at 3.68 Å)", "Sc2": "2 Si at 2.74 Å, 3 Te (1 at 2.90 and 2 at 2.98 Å) and 7 Sc at 3.17 to 3.64 Å", "Sc3": "3 Si (2 at 2.70 and 1 at 2.95 Å), 1 Te at 2.85 Å and 8 Sc at 3.17 to 3.39 Å", "Sc4": "3 Si (2 at 2.79 and 1 at 3.22 Å), 2 Te at 3.00 Å and 8 Sc at 3.23 to 3.68 Å", "Si": "9 Sc at 2.70 to 3.31 Å", "Te1": "7 Sc (2 at 2.90, 1 at 2.98 and 4 at 3.00 Å)", "Te2": "8 Sc (2 at 2.85, 4 at 2.98 and 2 at 3.04 Å)"}, "lowest_mixture_of_other_formulas": [{"formula": "Sc6SiTe2", "space_group": "Pnma", "share_of_atoms": 0.584, "formation_energy_eV_per_atom": -0.873, "structure_is_by_analogy": true}, {"formula": "Sc5Si3", "space_group": "P6_3/mcm", "share_of_atoms": 0.312, "formation_energy_eV_per_atom": -0.81, "structure_is_from": "the Materials Project"}, {"formula": "ScTe", "space_group": "P6_3/mmc", "share_of_atoms": 0.104, "formation_energy_eV_per_atom": -1.342, "structure_is_from": "the Materials Project"}], "energy_above_that_mixture_meV_per_atom": 35}, "notes_on_the_results": {"notes": ["Through its 1 to 3 Te, each Sc shares a face with 0 to 1 Sc, edges with 0 to 2 Sc, and corners with 7 to 16 Sc (Sc–Te–Sc 69 to 152°). That count leaves out Si.", "The relaxed crystal is itself among the listed phases, one from Alexandria.", "The magnetic order is undecided, since the lowest states are too close to rank with confidence."]}, "run_times": {"relaxation_and_ground_state": ["The learned potential PET-MAD, first guess at the structure, which DFT may not use (11 atoms): 11 s on 4 vCPUs (Intel Xeon).", "r²SCAN single point, 3 runs (11 atoms): from 20 s (216 k-points, light settings) to 47 s (320 k-points, spin-polarised, light settings) on 4 vCPUs (AMD EPYC), summing to 97 s.", "r²SCAN single point, 16 runs (spin-polarised): from 18 s (11 atoms, 216 k-points, light settings) to 3.0 min (22 atoms, 160 k-points, light settings) on 16 vCPUs, summing to 15 min.", "r²SCAN relaxation, 2 runs (spin-polarised): 49 s (11 atoms, 192 k-points, 6 steps) and 86 s (22 atoms, 80 k-points, 4 steps) on 16 vCPUs (AMD EPYC).", "r²SCAN single point with band energies (22 atoms, 216 k-points, bands at 150 k-points, spin-polarised): 4.0 min on 16 vCPUs (AMD EPYC).", "r²SCAN single point with density of states (22 atoms, 45 k-points, 360-point k-mesh for the density of states, spin-polarised): 78 s on 16 vCPUs (AMD EPYC).", "r²SCAN+SOC single point with density of states (22 atoms, 45 k-points, 360-point k-mesh for the density of states): 18 min on 16 vCPUs (AMD EPYC).", "Together these used 11 vCPU-hours."]}}